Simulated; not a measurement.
{"formula": "MgInF3", "space_group": "C2/m", "property": "Seebeck coefficient against doping and temperature", "of": {"carriers": "holes"}, "method": {"name": "Boltzmann equation at a constant relaxation time, on HSE06's bands with spin–orbit coupling, as our own script fitted them to its levels and r²SCAN's", "program": "The DFT code and BoltzTraP2 26.3.1", "known_error": "In our only tests with gaps over 1 eV in r²SCAN, on three oxides and TiCoSb, whose gaps reach 2.2 eV, it fell short of all 14 measured coefficients, typically by a third. Our checks add no k-points between the lines that a note describes, so a value can occasionally be off by several times what they show, above all where many bands cross near an edge, as in a supercell."}, "notes": ["Each mass is that of one parabolic band with as many holes and the same conductivity or Seebeck coefficient.", "The values without an axis are for grains of all orientations side by side. In so low a symmetry the axes are the conductivity's principal ones, which are found anew at each doping and temperature.", "While one sign of carrier conducts, the coefficient depends on how the relaxation time changes with energy, and not on its length. The second set of values has scattering in proportion to the density of states, which in doped crystals missed measurements by more, nearly always falling short, and sometimes had the wrong sign.", "The highest power factor is sought among the dopings of 10¹⁷ to 10²¹ per cm³ that give the coefficient the carriers' own sign, and leave the Fermi level within 0.5 eV of the gap.", "Doping only moves the Fermi level in the static crystal's bands, which is crude at 10²¹ per cm³. Phonon drag and polarons are left out, and whether the crystal can be so doped or so heated isn't calculated.", "The remaining notes are on the crystal's structure and ground state.", "The gap of a halide in r²SCAN+rVV10 is typically 25 to 35% too narrow, by our tests."], "values": {"net_doping_per_cm3": [1e+18, 1e+19, 1e+20, 1e+21], "seebeck_coefficient_microvolt_per_K": {"300 K": [649, 451, 258, 88], "600 K": [728, 530, 332, null], "900 K": [766, 568, 370, 175]}, "seebeck_coefficient_with_scattering_by_density_of_states_microvolt_per_K": {"300 K": [596, null, null, 70], "600 K": [690, 492, 296, null], "900 K": [737, 538, 341, null]}, "seebeck_coefficient_by_axis_microvolt_per_K": {"best conducting": {"300 K": [null, null, null, null], "600 K": [null, null, null, null], "900 K": [null, null, null, null]}, "second": {"300 K": [null, null, null, null], "600 K": [null, null, null, null], "900 K": [null, null, null, null]}, "third": {"300 K": [null, null, null, null], "600 K": [null, null, null, null], "900 K": [null, null, null, null]}}, "conductivity_over_relaxation_time_1e18_per_ohm_m_s": {"300 K": [null, null, null, null], "600 K": [null, null, null, null], "900 K": [null, null, null, null]}, "conductivity_over_relaxation_time_by_axis_1e18_per_ohm_m_s": {"best conducting": {"300 K": [null, null, null, null], "600 K": [null, null, null, null], "900 K": [null, null, null, null]}, "second": {"300 K": [null, null, null, null], "600 K": [null, null, null, null], "900 K": [null, null, null, null]}, "third": {"300 K": [null, null, null, null], "600 K": [null, null, null, null], "900 K": [null, null, null, null]}}, "fermi_level_below_the_valence_band_top_eV": {"300 K": [-0.13, -0.07, 0.0, 0.1], "600 K": [-0.32, -0.2, -0.07, 0.08], "900 K": [-0.52, -0.34, -0.16, 0.05]}, "conductivity_mass_in_electron_masses": {"300 K": [null, null, null, null], "600 K": [null, null, null, null], "900 K": [null, null, null, null]}, "seebeck_mass_in_electron_masses": {"300 K": [3.3, 3.3, 3.4, 3.1], "600 K": [3.1, 3.1, 3.1, null], "900 K": [2.8, 2.8, 2.7, 2.6]}, "highest_power_factor_over_relaxation_time_1e10_W_per_m_K2_s": {"300 K": null, "600 K": null, "900 K": null}, "doping_at_that_power_factor_per_cm3": {"300 K": null, "600 K": null, "900 K": null}, "seebeck_coefficient_at_that_power_factor_microvolt_per_K": {"300 K": null, "600 K": null, "900 K": null}, "gap_of_these_bands_eV": 2.87}, "structure": {"cell": {"a": 9.688, "b": 3.886, "c": 8.736, "beta": 105.75}, "sites": [["Mg", "4i", 0.1296, 0, 0.4344], ["In", "4i", 0.3538, 0, 0.15], ["F", "4i", 0.0815, 0, 0.6466], ["F", "4i", 0.1574, 0, 0.2267], ["F", "4i", 0.3429, 0, 0.5394]], "relaxed_in": "r²SCAN+rVV10", "starting_structure": "a calculated one from the Alexandria database"}, "ground_state": {"method": "r²SCAN+rVV10", "program": "dft", "energy_above_hull_meV_per_atom": 94, "magnetic_order": "none"}, "notes_on_the_results": {"notes": ["The bands are r²SCAN's, corrected by a fit to HSE06's own levels at 57 k-points. Near the edges the fit misses a point that is left out of it by about 1 meV, on average.", "The bands have a gap of 2.87 eV, against a gap of 2.48 eV in r²SCAN with spin–orbit coupling.", "Within 0.3 eV of their top, the valence bands have maxima at a point near k = (0, 0.33, 0.02) (2 valleys). Here k is in the reciprocal axes of the conventional cell. Valleys with a barrier of under 15 meV between them count as one. Where two bands cross, the interpolation can make the crossing look like a valley.", "The sums count the calculated bands' states within 1.2 eV of the band edges, with BoltzTraP2's limit on the Fermi function's argument (fd._FD_XMAX) set to 60. For the second set, our script finds the mean squared velocity at each energy in bins of 0.005 meV, on up to eight randomly shifted k-meshes.", "BoltzTraP2 interpolated the bands from 4,430 k-points that symmetry leaves distinct, and misses further points near the edges by about 1 meV. The crystal's lattice planes lie up to 8.4 Å apart, so each k-point near a band edge was put on a line of 16 across the zone, at right angles to those planes. As a check, the sums were repeated with lines of half as many, and with a Fourier series that is smoother from one line to the next, each time with other random shifts. That changes the given tables of Seebeck coefficients and conductivities by 5% or less, with a coefficient's size taken as at least 86 μV/K and at most 500. Any that it changes by over 5%, or doesn't give, is null, as is an axis's coefficient wherever its conductivity is. So is any mass or power factor that rests on one, or itself changes by over 10%, or whose best doping isn't settled."]}, "run_times": {"this_property": ["r²SCAN single point, 2 runs (10 atoms): 9 s (60 k-points) and 18 s (240 k-points) on 4 vCPUs (AMD EPYC).", "r²SCAN single point with band energies, 3 runs (10 atoms, 60 k-points): from 7 s (bands at 30 k-points) to 18 s (bands at 114 k-points) on 4 vCPUs (AMD EPYC), summing to 36 s.", "r²SCAN+SOC single point with band energies, 8 runs (10 atoms, 60 k-points): from 9 s (bands at 6 k-points) to 37 s (bands at 146 k-points) on 16 vCPUs, summing to 2.5 min.", "Gaussian-process model of a hybrid's correction to the bands, 3 runs: 1 to 2 s each on 4 vCPUs (AMD EPYC), summing to 5 s.", "HSE06+SOC single point with band energies, 2 runs (10 atoms, 24 k-points, light settings): 1.7 min (bands at 20 k-points) and 2.1 min (bands at 26 k-points) on 16 vCPUs (Intel Xeon).", "r²SCAN+SOC single point with band energies, 24 runs (10 atoms, 60 k-points): from 16 s (bands at 161 k-points) to 40 s (bands at 160 k-points) on 16 vCPUs (Intel Xeon), summing to 11 min.", "BoltzTraP2, band interpolation and Boltzmann transport, 3 runs (10 atoms, 4 bands): from 29 s (2,222 irreducible k-points) to 3.4 min (4,430 irreducible k-points) on 4 vCPUs (AMD EPYC), summing to 5.3 min.", "BoltzTraP2, band interpolation and search for valleys (10 atoms, 4 bands, 582 irreducible k-points): 6 s on 4 vCPUs (AMD EPYC).", "Together these used 5.1 vCPU-hours."]}}